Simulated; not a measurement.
{"formula": "LaOCl", "space_group": "P4/nmm", "property": "relaxed structure and ground state", "method": {"name": "rev-vdW-DF2", "program": "VASP 6.6.1", "in_general": "The crystal is relaxed with density functional theory in VASP, a plane-wave PAW code, using rev-vdW-DF2, a nonlocal van der Waals functional, with spin. DFT starts from a learned potential's guess (PET-MAD or PET-OMat) where that lies near the starting structure, and from the starting structure too where the guess goes far. A few collinear magnetic orders are tried wherever a moment survives, and the relaxation keeps the starting symmetry unless such an order lowers it. All this is at 0 K, for perfectly ordered crystals, without zero-point energy, spin–orbit coupling or a Hubbard U. VASP gives the energies, forces and stresses, and our own optimiser moves the atoms and the cell, with the stress corrected for the finite cutoff."}, "structure": {"origin_choice": 2, "cell": {"a": 4.098, "c": 6.902}, "sites": [["La", "2c", 0.25, 0.25, 0.1762], ["O", "2a", 0.75, 0.25, 0], ["Cl", "2c", 0.25, 0.25, 0.631]], "relaxed_in": "rev-vdW-DF2", "starting_structure": "a measured one from the Crystallography Open Database", "before_relaxation": {"space_group": "P4/nmm", "origin_choice": 2, "cell": {"a": 4.12, "c": 6.883}, "sites": [["La", "2c", 0.25, 0.25, 0.1756], ["O", "2a", 0.75, 0.25, 0], ["Cl", "2c", 0.25, 0.25, 0.6299]]}}, "values": {"volume_Å3_per_atom": 19.31, "density_g_per_cm3": 5.46, "formation_energy_eV_per_atom": -3.387, "band_gap_eV": 3.95, "least_direct_gap_eV": 3.95, "magnetic_order": "none"}, "measured": ["Measured at 293 K: a = 4.120 Å and c = 6.883 Å (Maslen et al., Acta Crystallographica B, 1996; COD 2101549). The relaxed volume is 0.8% smaller. In the measured cell, the relaxed fractional coordinates put every atom within 0.01 Å of its measured place."], "notes_on_the_results": {"notes": ["Relaxed LaOCl: space group P4/nmm, 6 atoms in the primitive cell, 19.31 Å³ per atom, 5.46 g/cm³", "Neighbours: La has 4 O at 2.38 Å and 5 Cl (1 at 3.14 and 4 at 3.19 Å) [1 more Cl at 3.76 Å]. O has 4 La at 2.38 Å. Cl has 5 La (1 at 3.14 and 4 at 3.19 Å). The shortest La–La distance is 3.78 Å.", "Formation energy: −3.387 eV per atom, from double hcp La (space group P6_3/mmc), O₂ molecules and Cl₂ molecules.", "Magnetism: no moments survive from a start with parallel spins.", "Band gap (rev-vdW-DF2): 3.95 eV, direct, at Γ."]}, "run_times": {"this_calculation": ["VASP, rev-vdW-DF2 single point, 2 runs (6 atoms): 42 s (150 k-points) and 47 s (75 k-points, spin-polarised, light settings) on 16 vCPUs.", "The learned potential PET-OMat, finite-difference Hessian to precondition DFT's relaxation (6 atoms): 10 s on 4 vCPUs (AMD EPYC).", "VASP, rev-vdW-DF2 relaxation (6 atoms, 75 k-points, 4 steps): 78 s on 16 vCPUs (AMD EPYC).", "VASP, rev-vdW-DF2 single point with band energies (6 atoms, 72 k-points, bands at 73 k-points): 82 s on 16 vCPUs (Intel Xeon).", "Together these used 67 vCPU-minutes."]}}